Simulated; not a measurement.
{"formula": "Y4Cu2AuZn", "space_group": "R-3m", "property": "plasma frequency and Fermi velocity", "method": {"name": "r²SCAN", "program": "The DFT code and BoltzTraP2 26.3.1", "known_error": "In our tests on 28 metals, its plasma frequencies missed the measured ones by 13% in the median and were mostly too high, most of all in the magnets Fe and FeSn, at 1.7 and 2.6 times the measured."}, "notes": ["BoltzTraP2 interpolated the bands from 826 irreducible k-points. The sums over the Fermi surface are at 300 K, without spin–orbit coupling. The plasma frequency is Drude's, unscreened. All electrons are taken to have one mean free path λ, which isn't calculated. Correlations that make electrons heavier are left out."], "structure": {"cell": {"a": 4.971, "c": 24.512}, "sites": [["Y", "6c", 0, 0, 0.1246], ["Y", "6c", 0, 0, 0.3751], ["Cu", "6c", 0, 0, 0.2444], ["Au", "3a", 0, 0, 0], ["Zn", "3b", 0, 0, 0.5]], "relaxed_in": "r²SCAN", "starting_structure": "a calculated one from the Alexandria database"}, "values": {"plasma_frequency_eV": 4.22, "rms_fermi_velocity_1e5_m_per_s": 5.16, "resistivity_times_mean_free_path_1e-16_ohm_m2": 14.7, "lowest_plasma_frequency_eV": 4.05, "highest_plasma_frequency_eV": 4.31, "resistivity_times_mean_free_path_along_best_axis_1e-16_ohm_m2": 14.4, "resistivity_times_mean_free_path_along_worst_axis_1e-16_ohm_m2": 15.5}, "ground_state": {"method": "r²SCAN", "program": "dft", "energy_above_hull_meV_per_atom": 22, "magnetic_order": "none"}, "notes_on_the_results": {"notes": ["The plasma frequency is 4.31 eV in the ab plane and 4.05 along c, with a root mean square of 4.22. On their own k-mesh, these sums have 0.56 states per eV and atom at the Fermi level.", "The resistivity times λ is 14.4 × 10⁻¹⁶ Ω m² in the ab plane and 15.5 along c, with a harmonic mean of 14.7."]}, "run_times": {"this_property": ["r²SCAN single point with band energies, 2 runs (8 atoms, 256 k-points): 14 s (bands at 58 k-points) and 19 s (bands at 132 k-points) on 4 vCPUs (Intel Xeon).", "r²SCAN single point with band energies, 5 runs (8 atoms, 256 k-points): from 8 s (bands at 396 k-points) to 14 s (bands at 320 k-points) on 16 vCPUs, summing to 56 s.", "BoltzTraP2, band interpolation and Boltzmann transport, 4 runs (8 atoms, 6 bands): from 3 s (58 irreducible k-points) to 7 s (826 irreducible k-points) on 4 vCPUs (Intel Xeon), summing to 19 s.", "Together these used 18 vCPU-minutes."]}}